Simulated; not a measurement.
{"kind": "a ferroelectric domain wall in a random alloy", "material": "Al₀.₆₆₇Ca₀.₁₆₇Si₀.₁₆₇N", "phase": "wurtzite (P6₃mc), whose non-polar parent has flat hexagonal layers. That phase is assumed, and needn't be the stable one, nor switch in practice", "condition": "on its own relaxed lattice", "wall": "180° wall on (10-10), the zigzag inversion boundary IDB*", "method": "Plane-wave PAW DFT at 0 K, with no applied field and no zero-point energy, in the DFT code, whose builds are named with the runs below. The main method is r²SCAN+rVV10, on whose forces the structures were relaxed. The periodic cell has 216 sites and two walls, and is 25 Å long. It holds one random arrangement (number 1), with the guests spread evenly over the planes, and its lattice is the single domain's, relaxed in the host's shape. The wall's energy is the mean of four walls, from two cells in which the domains have changed places, so that the alloy's local preference for either domain cancels. One wall was then put at four places, 2.8 Å apart, which climbing elastic bands join, with the wall held flat, so that all the rows of atoms in one plane reverse together. A wall that moves row by row meets lower barriers. The learned potential PET-MAD proposed starts and steps. It relaxed 6 shaken copies of each single domain, 11 of each place of the wall and several starting paths for each band, and DFT tried the lowest. A copy of a single domain in which a row had reversed wasn't counted, though in a rich alloy one can be lower. The values in r²SCAN, PBEsol, LDA and HSE06 are single points on the main method's structures, stretched as each one's lattice of the pure host is, which tend to agree better than separate relaxations would. In a rich alloy the pure host's stretch leaves the other methods under stress. The DFT code's energies are on a shifted 2×2×1 k-mesh, at a cutoff of 540 eV (510 in HSE06). Its search for lower electronic states was on for each of those points, which were closed shells, without spin. A band has a well, so the mean is of the highest climbs between images, which only the main method has.", "numerical_checks": "One arrangement in a small cell is only a sample. Along one series of AlScN the wall's energy strayed from a smooth trend by up to about 20%. Barriers hold only for the cell that is named, since in AlN eight lone defects' effects on one changed by 100% of their mean size, on average, in a cell of twice the area.", "series": ["The 180° wall on (10-10), the zigzag inversion boundary IDB*, in AlN alloyed with Ca and Si in the ratio 1:1, in arrangement 1, changing the share of its Al that is replaced", "The 180° wall on (10-10), the zigzag inversion boundary IDB*, in AlN with about 33% of its Al replaced, in arrangement 1, changing the guests"], "lab_check": "No measured barrier or binding energy was found, nor any directly measured wall energy, so those are unchecked. The main method met five of six marks on walls' structure and gap, which were set beforehand. At GaN's (10-10) wall one domain's Ga layers lie 7.5 pm along c from the other's N layers, against a measured 8 ± 1 (7% less), and the wall expands by 4.7 pm, against 0 ± 4, which is the miss (1.7% of the planes' spacing; Labat et al., doi:10.1021/acsnano.5b03857). That plane is lower than (11-20), as is seen. The gap there is unchanged within 0.4%, where luminescence suggests a fall of 0.55% (arXiv:1607.04036). That met its mark only barely, so small changes of a gap shouldn't be trusted. In GaN with 31% Sc, the steps between facing columns are 2% larger for the metals, and 15% smaller for N, than those imaged in a film that its authors modelled at that share (arXiv:2312.08645).", "doubts": ["Some of these results are doubtful; see the notes after them."], "wall_energy_mJ_per_m2": {"r²SCAN+rVV10": 158, "r²SCAN": 151, "PBEsol": 148, "LDA": 156, "HSE06": 150}, "mean_barrier_of_the_three_steps_in_both_directions_mJ_per_m2": {"r²SCAN+rVV10": 558}, "agreement": "The methods agree on the sign of the wall's energy, and span 6% of the largest value. Only r²SCAN+rVV10 gave the mean barrier to one step of the wall.", "frame": "The wall lies in the xy plane, with the domain A above it and B below, and a step moves it upwards, so that B grows. From the non-polar parent, A's cations are shifted against its anions towards +x, and B's towards −x, and at a 90° wall both towards +z as well. A row is a line of atoms along x.", "steps": [{"band": 1, "cations_in_the_rows_that_reverse": {"Al": 8, "Ca": 2, "Si": 2}, "top_over_its_first_and_last_end_eV": {"r²SCAN+rVV10": [3.174, 2.875], "r²SCAN": [3.141, 2.861], "PBEsol": [2.976, 2.663], "LDA": [3.076, 2.74], "HSE06": [3.117, 2.847]}, "highest_climb_between_its_images_upwards_and_downwards_eV": {"r²SCAN+rVV10": [4.06, 3.74]}}, {"band": 2, "cations_in_the_rows_that_reverse": {"Al": 8, "Ca": 2, "Si": 2}, "barrier_upwards_and_downwards_eV": {"r²SCAN+rVV10": [3.476, 3.381], "r²SCAN": [3.465, 3.382], "PBEsol": [3.177, 3.072], "LDA": [3.275, 3.164], "HSE06": [3.472, 3.386]}}, {"band": 3, "cations_in_the_rows_that_reverse": {"Al": 8, "Ca": 2, "Si": 2}, "barrier_upwards_and_downwards_eV": {"r²SCAN+rVV10": [3.18, 2.379], "r²SCAN": [3.174, 2.372], "PBEsol": [2.9, 2.143], "LDA": [2.958, 2.189], "HSE06": [3.161, 2.324]}}], "in_r²SCAN+rVV10": {"lattice_Å": {"a": 3.185, "c": 5.067}, "shift_between_the_domains_as_a_share_of_the_pure_host's": 0.993, "wall's_area_in_the_cell_Å2": 96.8, "pure_host's_wall_energy_mJ_per_m2": 257, "bonds_and_charges": {"about": "An ion's neighbours are the counter-ions within 1.27 times the mean of its three shortest bonds.", "in_a_single_domain": {"Al": {"ions_by_number_of_neighbours": {"4": 71, "5": 1}, "shortest_mean_longest_bond_Å": [1.771, 1.913, 2.263], "least_and_most_Bader_charge": [2.48, 2.51]}, "N": {"least_and_most_Bader_charge": [-2.5, -2.26]}, "Ca": {"ions_by_number_of_neighbours": {"4": 17, "5": 1}, "shortest_mean_longest_bond_Å": [2.138, 2.244, 2.722], "least_and_most_Bader_charge": [1.4, 1.45]}, "Si": {"ions_by_number_of_neighbours": {"4": 18}, "shortest_mean_longest_bond_Å": [1.654, 1.793, 2.024], "least_and_most_Bader_charge": [3.05, 3.15]}}, "within_2.9_Å_of_the_walls": {"Al": {"ions_by_number_of_neighbours": {"4": 31, "5": 1}, "shortest_mean_longest_bond_Å": [1.775, 1.906, 2.227], "least_and_most_Bader_charge": [2.48, 2.5]}, "N": {"least_and_most_Bader_charge": [-2.51, -2.27]}, "Ca": {"ions_by_number_of_neighbours": {"4": 6, "5": 2}, "shortest_mean_longest_bond_Å": [2.159, 2.275, 2.713], "least_and_most_Bader_charge": [1.41, 1.45]}, "Si": {"ions_by_number_of_neighbours": {"4": 8}, "shortest_mean_longest_bond_Å": [1.668, 1.779, 1.963], "least_and_most_Bader_charge": [3.09, 3.16]}}}}, "gap_on_the_k-mesh,_which_misses_Γ,_in_a_single_domain_and_with_the_walls_eV": {"r²SCAN+rVV10": [3.37, 3.44], "HSE06": [4.17, 4.23]}, "structure_in_r²SCAN+rVV10": {"about": "The atoms within 2.9 Å of the plane where the domains were joined, in Å.", "cell": [[10.135, 0.0, 0.0], [0.0, 9.554, 0.0], [-0.155, 1.758, 24.722]], "atoms": ["Al -0.556 6.421 -1.722", "N 3.029 6.659 -1.855", "Al 0.281 -0.174 -1.873", "N 2.335 -0.076 -1.768", "Al -0.387 3.285 -1.843", "N 2.982 2.797 -1.794", "Al 4.820 6.385 -1.898", "N 7.706 6.535 -1.759", "Ca 4.584 0.059 -1.898", "N 7.662 -0.126 -1.978", "Al 4.826 3.164 -1.763", "N 7.889 3.089 -1.935", "Al 2.211 7.860 -0.814", "N 0.249 7.842 -0.810", "Si 2.125 1.508 -1.060", "N 0.357 1.629 -1.353", "Ca 2.057 4.782 -1.212", "N -0.430 4.814 -0.770", "Si 7.135 7.969 -1.000", "N 5.447 7.842 -0.879", "Al 7.324 1.560 -1.005", "N 5.535 1.726 -0.908", "Al 7.483 4.788 -0.913", "N 5.456 4.811 -1.063", "Al 0.313 7.940 1.060", "N 2.285 8.093 1.132", "Ca 0.009 1.616 0.873", "N 2.361 1.307 0.623", "Al 0.179 4.937 1.017", "N 1.977 5.175 0.909", "Al 5.317 7.987 0.949", "N 7.320 7.954 0.916", "Al 5.474 1.719 0.893", "N 7.540 1.606 0.951", "Al 5.379 4.876 0.851", "N 7.323 4.999 1.077", "Si 2.835 9.659 1.725", "N -0.420 9.307 1.982", "Ca 2.672 3.257 1.775", "N -0.298 3.481 2.024", "Al 2.793 6.407 1.893", "N -0.518 6.472 1.914", "Al 7.930 9.544 1.839", "N 4.706 9.616 1.817", "Al 7.958 3.306 1.905", "N 4.921 3.282 1.561", "Si 7.888 6.477 1.830", "N 4.731 6.466 1.820"]}, "notes_on_the_results": {"doubts": ["Band 1 passes a form that lies at least 886 meV below both its ends (22% of its height), which the values leave out."]}, "run_times": ["r²SCAN+rVV10 relaxation of the unit cell, with starts or steps proposed by the learned potential PET-MAD, and its Berry phases (4 atoms): 26 s on 8 vCPUs (AMD EPYC).", "r²SCAN+rVV10 relaxations and elastic bands of a clean wall in the DFT code, with starts or steps proposed by the learned potential PET-MAD (36 atoms): 259 s on 8 vCPUs (AMD EPYC).", "r²SCAN+rVV10 single points, with a search for lower electronic states (36 atoms): 39 s on 8 vCPUs (AMD EPYC).", "r²SCAN+rVV10 relaxations of the alloy's two single domains, in the DFT code, with starts or steps proposed by the learned potential PET-MAD (216 atoms): 450 s on 16 vCPUs (Intel Xeon 6975P-C).", "r²SCAN+rVV10 relaxations of the alloy with the wall at one place, in the DFT code, with starts or steps proposed by the learned potential PET-MAD, 5 runs (216 atoms): 242 to 1,018 s each on 16 vCPUs (AMD EPYC, Intel Xeon).", "r²SCAN+rVV10 elastic bands of one step of the wall, in the DFT code, with starts or steps proposed by the learned potential PET-MAD, 3 runs (216 atoms): 3,031 to 3,818 s each on 16 vCPUs (AMD EPYC, Intel Xeon).", "r²SCAN+rVV10 elastic band in the DFT code, repeated with more images, with starts or steps proposed by the learned potential PET-MAD (216 atoms): 1,376 s on 16 vCPUs (Intel Xeon).", "r²SCAN+rVV10 single points, with a search for lower electronic states (216 atoms): 458 s on 16 vCPUs (AMD EPYC).", "r²SCAN relaxation of the unit cell, with starts or steps proposed by the learned potential PET-MAD, and its Berry phases (4 atoms): 22 s on 8 vCPUs (AMD EPYC).", "r²SCAN single points, with a search for lower electronic states (216 atoms): 403 s on 16 vCPUs (AMD EPYC).", "PBEsol relaxation of the unit cell, with starts or steps proposed by the learned potential PET-MAD, and its Berry phases (4 atoms): 20 s on 8 vCPUs (AMD EPYC).", "PBEsol single points, with a search for lower electronic states (216 atoms): 774 s on 16 vCPUs (Intel Xeon).", "LDA relaxation of the unit cell, with starts or steps proposed by the learned potential PET-MAD, and its Berry phases (4 atoms): 17 s on 8 vCPUs (AMD EPYC).", "LDA single points, with a search for lower electronic states (216 atoms): 254 s on 16 vCPUs (AMD EPYC).", "HSE06 relaxation of the unit cell, with starts or steps proposed by the learned potential PET-MAD (4 atoms): 19 s on 8 vCPUs (AMD EPYC).", "HSE06 single points, with a search for lower electronic states (216 atoms): 6,851 s on 16 vCPUs (AMD EPYC)."]}